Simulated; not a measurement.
{"formula": "HfNiAu", "space_group": "Cmcm", "property": "electric field gradients and quadrupole couplings", "method": {"name": "r²SCAN", "program": "our DFT code", "known_error": "These runs use's own PAW data, which differ from the ground state's."}, "notes": ["The gradients are for atoms at rest. Vzz is the tensor's principal value of largest size. A coupling is the size of eQVzz/h, for the isotope's tabulated quadrupole moment Q (Stone, IAEA, INDC(NDS)-0833, 2021).", "Spin–orbit coupling is left out, which can move the gradients at and beside Hf and Au. In our tests it moved some heavy elements' by next to nothing, and Bi's in Bi₂Se₃ by over half."], "caution": "Some of these results are doubtful; see the notes after them.", "structure": {"cell": {"a": 4.83, "b": 8.378, "c": 4.827}, "sites": [["Hf", "4c", 0, 0.2411, 0.25], ["Ni", "4c", 0, 0.9111, 0.25], ["Au", "4c", 0, 0.5829, 0.25]], "relaxed_in": "r²SCAN", "starting_structure": "a calculated one from the Alexandria database"}, "values": {"sites": {"Hf": {"Vzz_1e21_V_per_m2": -1.72, "asymmetry": 0.28, "isotope": "177Hf", "quadrupole_coupling_size_MHz": 140, "highest_NQR_line_MHz": 29.8}, "Ni": {"Vzz_1e21_V_per_m2": -3.01, "asymmetry": 0.3, "isotope": "61Ni", "quadrupole_coupling_size_MHz": 11.8, "highest_NQR_line_MHz": 5.99}, "Au": {"Vzz_1e21_V_per_m2": -17.7, "asymmetry": 0.23, "Vzz_axis": "along b (along its bonds to Hf and Ni)", "isotope": "197Au", "quadrupole_coupling_size_MHz": 234, "highest_NQR_line_MHz": 118}}}, "ground_state": {"method": "r²SCAN", "program": "our DFT code", "energy_above_hull_meV_per_atom": 70, "magnetic_order": "none"}, "notes_on_the_results": {"notes": ["By Löwdin's projections in our DFT code, Au's d orbitals hold 9.50 electrons, and dxy + dx²−y² − (dxz + dyz)/2 − dz² is +0.02, with z along the axis of Vzz. These counts move charge from anions to cations, so they compare only between sites with like neighbours, and to about 0.03 electron. A positive imbalance makes Vzz more positive, but uneven p orbitals, which aren't counted, often outweigh it.", "The gradient at Au is less sure than the known error says. Those of linear gold(I) were 11 to 38% too small, and those of square-planar gold(III) up to 1.9 mm/s off, most of all where the measured one is near zero.", "The gradient at Ni is less sure than the known error says. In our repeats of gradients over 0.3 × 10²¹ V/m² that passed our other checks, our DFT code's and VASP's sizes differed by over a quarter at 17 of 48 sites of Ni, against 4% of the sites of most other elements.", "At Hf and Ni, a coarser mesh of k-points may change the gradient by up to a quarter, or by 0.04 × 10²¹ V/m² where it is small."]}, "run_times": {"this_property": ["Our DFT code, r²SCAN single point with electric field gradients (6 atoms, 4,000 k-points): 72 s on 4 vCPUs (Intel Xeon).", "Our DFT code, r²SCAN single point with electric field gradients on a coarser k-mesh as a check (6 atoms, 1,890 k-points): 75 s on 4 vCPUs (Intel Xeon).", "Our DFT code, r²SCAN single point (6 atoms, 900 k-points): 62 s on 4 vCPUs (Intel Xeon).", "Together these used 14 vCPU-minutes."]}}